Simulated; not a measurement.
{"formula": "ZnNiCrO4", "space_group": "Imma", "property": "relaxed structure and formation energy", "method": {"name": "r²SCAN+U (U = 2.4 eV on Ni and 1 eV on Cr)", "program": "dft", "known_error": "On oxides and halides with a U in our tests, it missed measured formation enthalpies by 0.03 eV per atom and volumes by 1% on average. Its competing phases and elements may have used any of our builds. Put on one zero, their energies agreed within 0.13 meV per atom in nine of ten, but about one magnetic run in fifty ended in another state."}, "notes": ["A learned potential took the relaxation's first steps, and DFT finished it. No distortion of lower symmetry was looked for, except any that an order of spins or orbitals brings, so the crystal may be unstable against one.", "The hull is built from a list of measured and predicted phases of these elements, in the same method. Most of those were relaxed by a learned potential and then loosely by DFT, which in a few left the potential's cell as it was.", "The energies of the metals with a U, and of O₂, F₂ and Cl₂, each have a shift that is fitted to measured formation enthalpies.", "The states at the Fermi level are averaged over about 0.1 eV.", "A label such as O1 counts that element's sites, in the structure's order.", "The formation energy is relative to hcp Zn, Ni's fitted energy, Cr's fitted energy and O₂'s fitted energy.", "Our list of phases has no other structure of this formula, so none was compared.", "r²SCAN+U can choose the wrong magnetic order, or give one to a crystal that really has none."], "caution": "Some of these results are doubtful; see the notes after them.", "values": {"formation_energy_eV_per_atom": -1.751, "energy_above_hull_meV_per_atom": 10, "band_gap_eV": 0.0, "states_at_fermi_level_per_eV_per_atom": 0.45, "unenhanced_sommerfeld_coefficient_mJ_per_K2_per_mol_of_atoms": 1.06, "density_g_per_cm3": 5.62, "volume_Å3_per_atom": 10.14, "magnetic_order": "ferromagnetic", "kind_of_order_is_decided_in_this_method": true, "net_moment_μB_per_formula_unit": 4.0, "dimensions_of_bonding": 3, "is_polar": false, "nearest_neighbours_Å": {"Cr–O": 1.94, "Zn–O": 1.95, "Ni–O": 1.98}, "neighbours": {"Zn": "4 O (2 at 1.95 and 2 at 1.96 Å) [ZnO₄ tetrahedron]", "Ni": "6 O (4 at 1.98 and 2 at 2.08 Å) [NiO₆ octahedron, angles 83 to 97°]", "Cr": "6 O (2 at 1.94 and 4 at 1.96 Å) [CrO₆ octahedron, angles 84 to 96°]", "O1": "1 Cr at 1.94 Å, 1 Zn at 1.96 Å and 2 Ni at 1.98 Å", "O2": "1 Zn at 1.95 Å, 2 Cr at 1.96 Å and 1 Ni at 2.08 Å"}, "shortest_distances_of_other_pairs_Å": {"Ni–Ni": 2.91, "Cr–Cr": 2.92, "Ni–Cr": 2.93, "Zn–Ni": 3.41, "Zn–Cr": 3.41, "Zn–Zn": 3.52}, "lowest_mixture_of_other_formulas": [{"formula": "ZnCr2O4", "space_group": "Fd-3m", "share_of_atoms": 0.333, "formation_energy_eV_per_atom": -2.261, "structure_is_from": "the Materials Project"}, {"formula": "NiCrO4", "space_group": "Cmcm", "share_of_atoms": 0.286, "formation_energy_eV_per_atom": -1.564, "structure_is_from": "the Materials Project"}, {"formula": "NiO", "space_group": "Fm-3m", "share_of_atoms": 0.191, "formation_energy_eV_per_atom": -1.234, "structure_is_from": "the Materials Project"}, {"formula": "ZnO", "space_group": "P6_3mc", "share_of_atoms": 0.191, "formation_energy_eV_per_atom": -1.71, "structure_is_from": "the Materials Project"}], "energy_above_that_mixture_meV_per_atom": 10}, "structure": {"cell": {"a": 5.811, "b": 5.845, "c": 8.36}, "sites": [["Zn", "4e", 0, 0.25, 0.6308], ["Ni", "4c", 0.25, 0.25, 0.25], ["Cr", "4a", 0, 0, 0], ["O", "8h", 0, 0.022, 0.2314], ["O", "8i", 0.2249, 0.25, 0.0021]], "relaxed_in": "r²SCAN+U (U = 2.4 eV on Ni and 1 eV on Cr)", "before_relaxation": {"source": "a calculated one from the Alexandria database", "space_group": "Imma", "cell": {"a": 5.909, "b": 5.947, "c": 8.457}, "sites": [["Zn", "4e", 0, 0.25, 0.6285], ["Ni", "4c", 0.25, 0.25, 0.25], ["Cr", "4a", 0, 0, 0], ["O", "8h", 0, 0.0228, 0.2345], ["O", "8i", 0.2253, 0.25, 0.0044]]}}, "notes_on_the_results": {"notes": ["Through its 4 O, Zn shares corners with 6 Ni and 6 Cr. Through its 6 O, Ni shares edges with 2 Ni and 4 Cr, and corners with 6 Zn. Through its 6 O, Cr shares edges with 4 Ni and 2 Cr, and corners with 6 Zn.", "The relaxed crystal is itself among the listed phases, one from Alexandria.", "Occupations of the d shells' natural orbitals, out of 1 for each spin, with U = 1 eV on Cr and 2.4 eV on Ni: Ni, majority 1.00 × 3, 0.98, 0.86 and minority 1.00 × 2, 0.99, 0.21, 0.18; Cr, majority 0.98, 0.89, 0.82, 0.36, 0.34 and minority 0.27 × 2, 0.11, 0.10 × 2.", "The electrons with a U may settle in several states, and this is the lowest that a search found in this cell.", "The crystal comes out as a metal with its U, which suits insulators: a U favours moments, and an order of charges or orbitals that would open a gap can be missed."]}, "run_times": {"relaxation_and_ground_state": ["The learned potential PET-OMat, first guess at the structure, which DFT may not use (14 atoms): 10 s on 4 vCPUs (AMD EPYC).", "r²SCAN+U single point, 18 runs (14 atoms): from 16 s (48 k-points, spin-polarised, light settings) to 52 s (5×5×5 k-mesh, spin-polarised, light settings) on 4 vCPUs (Intel Xeon), summing to 9.4 min.", "r²SCAN+U single point, 10 runs (spin-polarised): from 11 s (28 atoms, 64 k-points, light settings) to 2.3 min (28 atoms, 300 k-points) on 16 vCPUs, summing to 5.8 min.", "r²SCAN+U search for the lowest filling of the orbitals, 2 runs (14 atoms, 16 k-points, spin-polarised, light settings): 23 to 51 s each on 4 vCPUs (Intel Xeon).", "r²SCAN+U relaxation, 3 runs (spin-polarised): from 32 s (14 atoms, 300 k-points, 7 steps) to 4.0 min (28 atoms, 150 k-points, 13 steps) on 16 vCPUs (Intel Xeon), summing to 5.5 min.", "r²SCAN+U single point with band energies, 2 runs (14 atoms, 576 k-points, spin-polarised): 43 s (bands at 27 k-points) and 71 s (bands at 254 k-points) on 16 vCPUs (Intel Xeon).", "Together these used 4.2 vCPU-hours."]}}